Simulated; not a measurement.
{"formula": "Y2Mo3O12", "space_group": "Pba2", "property": "Seebeck coefficient against doping and temperature", "of": {"carriers": "holes"}, "method": {"name": "Boltzmann equation at a constant relaxation time, on r²SCAN's bands with spin–orbit coupling", "program": "The DFT code and BoltzTraP2 26.3.1", "known_error": "In our only tests with gaps over 1 eV in r²SCAN, on three oxides and TiCoSb, whose gaps reach 2.2 eV, it fell short of all 14 measured coefficients, typically by a third. Our checks add no k-points between the lines that a note describes, so a value can occasionally be off by several times what they show, above all where many bands cross near an edge, as in a supercell."}, "notes": ["Each mass is that of one parabolic band with as many holes and the same conductivity or Seebeck coefficient.", "The values without an axis are for grains of all orientations side by side.", "While one sign of carrier conducts, the coefficient depends on how the relaxation time changes with energy, and not on its length. The second set of values has scattering in proportion to the density of states, which in doped crystals missed measurements by more, nearly always falling short, and sometimes had the wrong sign.", "Doping only moves the Fermi level in the static crystal's bands, which is crude at 10²¹ per cm³. Phonon drag and polarons are left out, and whether the crystal can be so doped or so heated isn't calculated.", "The remaining notes are on the crystal's structure and ground state.", "A real form can lie above another if it is made at high pressure or temperature. DFT can also misrank two forms, as r²SCAN puts rutile above anatase, and hcp Co above bcc.", "In a wide-gap oxide of Ti, V, Nb, Ta, Mo or W, the gap in r²SCAN is typically 0 to 15% below the measured edge of absorption, by our tests."], "caution": "Some of these results are doubtful; see the notes after them.", "values": {"net_doping_per_cm3": [1e+18, 1e+19, 1e+20, 1e+21], "seebeck_coefficient_microvolt_per_K": {"300 K": [814, 616, 417, 221], "600 K": [864, 665, 467, 268], "900 K": [884, 686, 488, 288]}, "seebeck_coefficient_with_scattering_by_density_of_states_microvolt_per_K": {"300 K": [873, 675, 477, 281], "600 K": [890, 692, 493, 290], "900 K": [892, 694, 495, 293]}, "seebeck_coefficient_by_axis_microvolt_per_K": {"a": {"300 K": [800, 602, 403, 205], "600 K": [837, 639, 440, 240], "900 K": [852, 654, 455, 254]}, "b": {"300 K": [831, 632, 434, 238], "600 K": [868, 670, 471, 270], "900 K": [878, 680, 481, 280]}, "c": {"300 K": [824, 625, 427, 229], "600 K": [940, 741, 543, 348], "900 K": [964, 765, 567, 367]}}, "conductivity_over_relaxation_time_1e18_per_ohm_m_s": {"300 K": [0.00042, 0.0042, 0.042, 0.4], "600 K": [0.00038, 0.0038, 0.038, 0.38], "900 K": [0.00037, 0.0037, 0.037, 0.37]}, "conductivity_over_relaxation_time_by_axis_1e18_per_ohm_m_s": {"a": {"300 K": [0.00066, 0.0066, 0.066, 0.61], "600 K": [0.00051, 0.0051, 0.051, 0.5], "900 K": [0.00043, 0.0043, 0.043, 0.42]}, "b": {"300 K": [0.00049, 0.0049, 0.049, 0.47], "600 K": [0.00049, 0.0049, 0.049, 0.49], "900 K": [0.00047, 0.0047, 0.047, 0.47]}, "c": {"300 K": [0.00012, 0.0012, 0.012, 0.11], "600 K": [0.00015, 0.0015, 0.015, 0.16], "900 K": [0.00021, 0.0021, 0.021, 0.22]}}, "fermi_level_below_the_valence_band_top_eV": {"300 K": [-0.2, -0.14, -0.08, -0.02], "600 K": [-0.43, -0.31, -0.19, -0.07], "900 K": [-0.67, -0.49, -0.31, -0.13]}, "conductivity_mass_in_electron_masses": {"300 K": [67, 67, 67, 71], "600 K": [73, 73, 73, 74], "900 K": [76, 76, 76, 76]}, "seebeck_mass_in_electron_masses": {"300 K": [12, 12, 12, 11], "600 K": [8.8, 8.8, 8.8, 8.4], "900 K": [6.9, 6.9, 6.9, 6.6]}, "highest_power_factor_over_relaxation_time_1e10_W_per_m_K2_s": {"300 K": 1.9, "600 K": 2.7, "900 K": 3.1}, "doping_at_that_power_factor_per_cm3": {"300 K": 1e+21, "600 K": 1e+21, "900 K": 1e+21}, "seebeck_coefficient_at_that_power_factor_microvolt_per_K": {"300 K": 221, "600 K": 268, "900 K": 288}, "gap_of_these_bands_eV": 3.98}, "structure": {"cell": {"a": 10.319, "b": 10.353, "c": 10.601}, "sites": [["Y", "4c", 0.0067, 0.1876, 0], ["Y", "4c", 0.1878, 0.5038, 0.4744], ["Mo", "4c", 0.0026, 0.7937, 0.38], ["Mo", "4c", 0.205, 0.5119, 0.0936], ["Mo", "4c", 0.2422, 0.7563, 0.7368], ["O", "4c", 0.0065, 0.3726, 0.4284], ["O", "4c", 0.0224, 0.1951, 0.2166], ["O", "4c", 0.1188, 0.1168, 0.4566], ["O", "4c", 0.1141, 0.3854, 0.0278], ["O", "4c", 0.122, 0.8291, 0.8306], ["O", "4c", 0.1279, 0.9945, 0.0476], ["O", "4c", 0.1446, 0.1807, 0.837], ["O", "4c", 0.1546, 0.665, 0.0419], ["O", "4c", 0.1589, 0.8475, 0.4185], ["O", "4c", 0.1695, 0.6421, 0.6363], ["O", "4c", 0.1823, 0.3746, 0.6427], ["O", "4c", 0.1921, 0.5105, 0.2583]], "relaxed_in": "r²SCAN", "starting_structure": "a measured one from the Crystallography Open Database"}, "ground_state": {"method": "r²SCAN", "program": "dft", "energy_above_hull_meV_per_atom": 7, "magnetic_order": "none"}, "notes_on_the_results": {"notes": ["The holes are so heavy that they may hop rather than move in bands, which the calculation assumes.", "The bands have a gap of 3.98 eV, against a gap of 3.98 eV without spin–orbit coupling.", "Within 0.3 eV of their top, the valence bands have maxima at the zone-boundary point k = (0, 0.5, 0.5) (one valley), at the zone-boundary point k = (0, 0.5, 0) (one valley, 0.01 eV lower), at the zone-boundary point k = (0.5, 0.5, 0.5) (one valley, shared by 3 bands of one spin, 0.03 eV lower), at the zone-boundary point k = (0, 0, 0.5) (one valley, in one spin–orbit branch, 0.03 eV lower) and further off at other points. Here k is in the reciprocal axes of the conventional cell. Valleys with a barrier of under 15 meV between them count as one. Where the coupling parts the spins, a valley that is named for a point may lie beside it. Where two bands cross, the interpolation can make the crossing look like a valley.", "The sums count the calculated bands' states within 1.2 eV of the band edges, with BoltzTraP2's limit on the Fermi function's argument (fd._FD_XMAX) set to 60. For the second set, our script finds the mean squared velocity at each energy in bins of 0.005 meV, on up to eight randomly shifted k-meshes.", "BoltzTraP2 interpolated the bands from 207 k-points that symmetry leaves distinct, and misses further points near the edges by about 1 meV. The crystal's lattice planes lie up to 10.6 Å apart, so each k-point near a band edge was put on a line of 16 across the zone, at right angles to those planes. As a check, the sums were repeated with lines of half as many, and with a Fourier series that is smoother from one line to the next, each time with other random shifts. That changes the given tables of Seebeck coefficients and conductivities by 4% or less, with a coefficient's size taken as at least 86 μV/K and at most 500.", "The highest power factor is sought among the dopings of 10¹⁷ to 10²¹ per cm³ that give the coefficient the carriers' own sign, and leave the Fermi level within 0.5 eV of the gap. At 300, 600 and 900 K it is still rising at one of those limits.", "The remaining notes are on the crystal's structure and ground state.", "The crystal lies 7 meV per atom above another structure of this formula, one built by analogy with a form of Sm₂Mo₃O₁₂, in space group C2/c."]}, "run_times": {"this_property": ["r²SCAN+SOC single point with band energies, 2 runs (68 atoms, 3×3×3 k-mesh): 2.0 min (bands at 12 k-points) and 11 min (bands at 61 k-points) on 16 vCPUs.", "r²SCAN+SOC single point with band energies, 3 runs (68 atoms, 3×3×3 k-mesh): from 8.3 min (bands at 57 k-points) to 12 min (bands at 58 k-points) on 16 vCPUs (Intel Xeon), summing to 30 min.", "BoltzTraP2, band interpolation and Boltzmann transport, 3 runs (68 atoms, 144 bands): from 45 s (115 irreducible k-points) to 1.8 min (207 irreducible k-points) on 4 vCPUs, summing to 3.9 min.", "BoltzTraP2, band interpolation and search for valleys (68 atoms, 144 bands, 41 irreducible k-points): 3 s on 4 vCPUs (AMD EPYC).", "Together these used 12 vCPU-hours."]}}